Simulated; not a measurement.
{"material": "amorphous SiO₂/largely crystalline HfO₂ with an oxide layer of 75% Ag and 25% Ti", "family": "dipole layers between amorphous silica and largely crystalline hafnia", "design": {"dopant": "Ag", "codopant": "Ti", "share": 25}, "added_cations_1e14_per_cm2": {"Ag": 5.44, "Ti": 1.81}, "method": "Learned potentials made this structure. NEP89 quenched the two films, and PET-MAD relaxed them, and then, with every mass set to 25 u, melted the middle of the stack at 5000 K, held it at 3200 K for 4.5 ps, cooled it to 1400 K in 9 ps and then to 100 K, and relaxed it. r²SCAN at 500 eV (PAW, Γ point, dipole correction) then relaxed it for up to 12 steps, towards 0.12 eV/Å. Atoms tagged 0 stayed where the potentials put them, and those tagged 2 moved as one body. The undoped stacks' and crystalline oxides' values were calculated beforehand in the DFT code, with the same PAW files. A threshold shift is the vacuum step of a blank, which is the same stack with a layer of HfO₂, less this stack's.", "check_against_measurements": "This method missed its check: for six elements, differences between mean shifts were 0.32 V off, where 0.25 was allowed and predicting no change gives 0.44. That supports a large change's direction, and not its size. The other quantities are unchecked. No measured shift was compared for Ag. Measured with Ti alone, in other stacks: about +0.25 V for 1 nm of its oxide (Maeng et al., Applied Physics Letters 96, 082905, 2010).", "limits": "There is no silicon channel, gate metal or fixed charge, and the layer was put at the interface by hand. The potentials have no explicit long-range electrostatics. PET-MAD's energies favour large dipoles more than r²SCAN's do, so it probably exaggerates differences between layers. The slab's free faces can set its gap. The melt's height is fixed by an assumed volume for each oxide, which the added thickness mostly repeats.", "note": "This is one small glass. Its step scatters from glass to glass by 0.6 to 1.2 V, depending on the layer, so only the mean of many is a prediction. A state's shares are as the DFT code divides it among the atoms, and another division would give other shares.", "zero_of_the_shifts": "The blank only adds HfO₂ to HfO₂, which should shift nothing, yet its vacuum step lies 0.26 ± 0.05 V from that of the stack with no layer, for an unknown cause. So the zero of these shifts is unsure by about that much, and those from the blank were mostly more negative than the measured ones.", "threshold_shift_of_all_cells_V": {"mean": -0.882, "standard_error": 0.079, "cells": 122, "mean_from_the_stack_with_no_layer": -0.603}, "r2SCAN": {"vacuum_step_hafnia_less_silica_eV": -1.059, "slab_gap_eV": 2.169, "highest_filled_state_shares": {"O": 0.41, "Si": 0.01, "Hf": 0.02, "Ti": 0.01, "Ag": 0.56}, "lowest_empty_state_shares": {"O": 0.31, "Si": 0.02, "Hf": 0.03, "Ti": 0.01, "Ag": 0.64}, "threshold_shift_V": -0.586, "largest_force_left_eV_per_angstrom": 0.095, "dopants": {"Ag": {"effective_coordination_number": 2.14, "oxygen_bond_angstrom": 2.17, "share_of_its_oxygens_on_Si": 0.38, "share_of_its_oxygens_on_Hf": 0.5}, "Ti": {"effective_coordination_number": 4.35, "oxygen_bond_angstrom": 1.871, "share_of_its_oxygens_on_Si": 0.11, "share_of_its_oxygens_on_Hf": 0.78}}, "Si_O_Si_bridges": 46, "oxygens_on_one_Si": 4, "O_O_bonds": 0}, "structure_from_the_learned_potentials": {"cell_angstrom": [10.5, 10.5, 29.0], "elements": "O Si Si O O Si Si O O Si O O Si O O O O O Si O O O O O O O O O Si O O Si O O O Si Si O O O Si O O O Si O O Si O O Si Si Si O Si O O O O Si O O Si Si Si O Si Si O O O O O O Hf O Hf Hf O O O O Hf Hf O Hf O O O O O O Hf Hf O O Hf Hf O O Hf O O Hf Hf O O O O Hf Hf O O Hf O O Hf O O O O O Hf O O Hf O Hf O Hf O O O O Hf O O O Hf O O O O Hf Ti Ag O Ag O O Ag O Ti O Ag O O Ag Ag", "tags": "011101000001011010001111010101010000000011110111101000111001010111011001112211222121221112221211221122122221111211211122121212111222221211221121111111111111111", "positions_angstrom": [[0.079, 10.281, 7.845], [7.193, 3.731, 11.547], [8.159, 9.596, 11.267], [1.102, 3.615, 9.985], [1.404, 2.57, 7.641], [5.832, 3.754, 8.968], [5.028, 10.358, 7.209], [2.867, 2.865, 5.531], [10.083, 4.404, 7.865], [9.795, 4.608, 6.253], [2.537, 8.238, 8.613], [7.022, 4.188, 10.003], [1.362, 2.436, 6.02], [0.618, 9.917, 12.568], [4.541, 0.617, 11.203], [9.0, 10.304, 5.686], [8.946, 8.411, 12.053], [5.268, 10.115, 8.788], [1.043, 3.939, 8.441], [8.203, 4.44, 5.902], [8.618, 9.406, 9.713], [5.226, 8.086, 13.509], [0.505, 2.207, 12.036], [0.534, 8.669, 10.371], [4.459, 1.349, 6.906], [2.236, 1.127, 14.1], [0.972, 0.906, 5.629], [4.307, 8.574, 10.92], [0.024, 10.211, 6.207], [1.558, 4.671, 12.277], [4.045, 9.175, 6.676], [4.632, 2.217, 11.102], [6.815, 3.069, 7.685], [0.403, 8.743, 5.686], [2.076, 5.134, 8.046], [9.358, 0.05, 8.897], [3.682, 5.298, 8.268], [0.218, 3.483, 5.493], [10.279, 6.094, 5.803], [7.656, 1.917, 5.566], [3.97, 8.187, 12.484], [1.168, 9.353, 14.938], [7.514, 4.888, 12.615], [3.154, 2.777, 11.473], [0.621, 7.326, 6.426], [4.748, 5.057, 9.495], [5.84, 2.881, 11.984], [5.167, 9.856, 10.414], [8.696, 0.453, 11.99], [2.228, 7.192, 6.216], [1.798, 10.176, 13.695], [4.264, 2.882, 6.377], [7.805, 0.562, 6.431], [8.265, 0.832, 7.976], [9.591, 1.681, 11.385], [5.061, 2.455, 9.562], [6.58, 9.56, 11.168], [6.435, 10.212, 6.427], [4.238, 3.925, 7.634], [1.79, 6.218, 11.871], [4.31, 6.599, 7.514], [1.609, 6.395, 10.25], [3.308, 7.849, 7.224], [1.619, 3.257, 11.468], [1.187, 7.667, 9.294], [9.946, 1.192, 9.894], [7.058, 3.302, 6.114], [0.076, 8.54, 11.942], [3.234, 6.729, 12.362], [5.545, 3.432, 5.497], [0.199, 7.421, 8.011], [8.593, 2.915, 11.565], [9.694, 7.088, 19.844], [1.818, 5.153, 17.757], [4.178, 3.699, 21.982], [0.296, 3.702, 23.456], [5.816, 8.908, 19.3], [3.162, 7.078, 17.936], [5.594, 5.454, 21.499], [3.064, 5.449, 21.693], [2.738, 0.198, 23.504], [6.946, 0.132, 19.587], [6.842, 1.948, 23.082], [0.528, 5.363, 19.435], [8.315, 5.449, 21.694], [6.843, 8.948, 23.082], [1.782, 0.245, 19.75], [9.708, 0.256, 19.824], [4.361, 5.395, 17.848], [7.987, 7.197, 23.506], [5.547, 3.702, 23.454], [5.591, 1.952, 21.496], [3.159, 3.623, 18.31], [1.593, 8.946, 23.083], [7.198, 1.831, 17.751], [9.686, 1.992, 17.918], [1.593, 5.448, 23.084], [4.18, 7.199, 21.983], [9.685, 8.93, 18.144], [9.704, 3.74, 19.811], [1.593, 1.948, 23.082], [0.297, 0.202, 23.455], [2.132, 7.082, 16.221], [9.43, 3.699, 21.982], [9.429, 7.2, 21.982], [0.296, 7.203, 23.458], [0.342, 1.953, 21.498], [0.621, 4.764, 15.078], [9.329, 10.387, 16.158], [8.441, 7.203, 18.164], [5.836, 5.479, 19.331], [3.065, 8.948, 21.694], [1.943, 1.976, 17.838], [8.37, 3.627, 17.87], [7.988, 0.198, 23.504], [1.763, 3.674, 19.767], [8.435, 0.217, 18.102], [4.452, 3.709, 19.852], [2.738, 7.196, 23.506], [3.064, 1.951, 21.693], [6.987, 7.204, 19.638], [8.314, 8.95, 21.694], [3.095, 0.282, 18.217], [2.739, 3.698, 23.507], [1.704, 7.234, 19.312], [9.428, 0.2, 21.981], [4.428, 0.121, 19.771], [5.878, 1.912, 19.327], [4.409, 1.947, 17.902], [4.178, 0.2, 21.981], [5.546, 0.203, 23.454], [0.344, 5.453, 21.499], [8.315, 1.95, 21.692], [5.546, 7.202, 23.457], [0.647, 9.02, 19.467], [0.343, 8.952, 21.498], [1.61, 9.43, 17.614], [4.297, 8.914, 17.696], [6.843, 5.448, 23.083], [5.593, 8.952, 21.499], [4.446, 7.214, 19.754], [6.921, 3.715, 19.405], [7.989, 3.698, 23.506], [0.533, 1.984, 19.399], [0.102, 9.104, 16.318], [4.852, 8.539, 15.592], [0.659, 7.162, 12.567], [9.33, 4.717, 13.838], [8.266, 3.718, 15.92], [9.832, 7.374, 16.174], [1.33, 2.835, 14.747], [7.193, 5.606, 17.702], [0.66, 5.969, 16.325], [3.049, 9.315, 13.132], [6.409, 6.514, 13.012], [7.213, 8.881, 17.73], [9.795, 5.418, 17.798], [9.178, 1.888, 15.204], [6.877, 5.4, 15.415]]}, "structure_after_r2SCAN": {"cell_angstrom": [10.5, 10.5, 29.0], "elements": "O Si Si O O Si Si O O Si O O Si O O O O O Si O O O O O O O O O Si O O Si O O O Si Si O O O Si O O O Si O O Si O O Si Si Si O Si O O O O Si O O Si Si Si O Si Si O O O O O O Hf O Hf Hf O O O O Hf Hf O Hf O O O O O O Hf Hf O O Hf Hf O O Hf O O Hf Hf O O O O Hf Hf O O Hf O O Hf O O O O O Hf O O Hf O Hf O Hf O O O O Hf O O O Hf O O O O Hf Ti Ag O Ag O O Ag O Ti O Ag O O Ag Ag", "tags": "011101000001011010001111010101010000000011110111101000111001010111011001112211222121221112221211221122122221111211211122121212111222221211221121111111111111111", "positions_angstrom": [[0.079, 10.281, 7.845], [7.161, 3.662, 11.582], [8.143, 9.536, 11.235], [1.102, 3.576, 9.977], [1.404, 2.57, 7.641], [5.822, 3.736, 8.985], [5.028, 10.358, 7.209], [2.867, 2.865, 5.531], [10.083, 4.404, 7.865], [9.795, 4.608, 6.253], [2.537, 8.238, 8.613], [7.0, 4.138, 10.042], [1.362, 2.436, 6.02], [0.521, 9.805, 12.69], [4.503, 0.564, 11.185], [9.0, 10.304, 5.686], [8.905, 8.329, 12.002], [5.268, 10.115, 8.788], [1.043, 3.939, 8.441], [8.203, 4.44, 5.902], [8.618, 9.386, 9.681], [5.167, 7.971, 13.549], [0.497, 2.144, 12.048], [0.546, 8.657, 10.4], [4.459, 1.349, 6.906], [2.156, 0.846, 14.326], [0.972, 0.906, 5.629], [4.302, 8.516, 10.937], [0.024, 10.211, 6.207], [1.521, 4.615, 12.265], [4.045, 9.175, 6.676], [4.6, 2.163, 11.094], [6.815, 3.069, 7.685], [0.403, 8.743, 5.686], [2.076, 5.134, 8.046], [9.358, 0.05, 8.897], [3.682, 5.298, 8.268], [0.218, 3.483, 5.493], [10.279, 6.094, 5.803], [7.656, 1.917, 5.566], [3.942, 8.089, 12.489], [1.112, 8.983, 15.004], [7.46, 4.789, 12.682], [3.127, 2.718, 11.488], [0.621, 7.326, 6.426], [4.75, 5.051, 9.491], [5.811, 2.8, 11.99], [5.144, 9.805, 10.41], [8.692, 0.381, 11.971], [2.228, 7.192, 6.216], [1.711, 9.924, 13.827], [4.264, 2.882, 6.377], [7.805, 0.562, 6.431], [8.265, 0.832, 7.976], [9.576, 1.629, 11.402], [5.025, 2.442, 9.559], [6.566, 9.523, 11.142], [6.435, 10.212, 6.427], [4.238, 3.925, 7.634], [1.757, 6.155, 11.854], [4.31, 6.599, 7.514], [1.585, 6.368, 10.232], [3.308, 7.849, 7.224], [1.592, 3.206, 11.466], [1.184, 7.663, 9.301], [9.942, 1.176, 9.902], [7.058, 3.302, 6.114], [0.036, 8.464, 11.954], [3.218, 6.63, 12.331], [5.545, 3.432, 5.497], [0.199, 7.421, 8.011], [8.562, 2.848, 11.586], [9.595, 6.619, 19.967], [1.749, 4.715, 17.876], [4.086, 3.222, 22.098], [0.204, 3.225, 23.573], [5.714, 8.445, 19.422], [3.084, 6.58, 18.069], [5.501, 4.977, 21.616], [2.972, 4.972, 21.81], [2.646, -0.279, 23.621], [6.856, -0.338, 19.702], [6.75, 1.471, 23.199], [0.436, 4.912, 19.545], [8.223, 4.973, 21.811], [6.75, 8.471, 23.199], [1.696, -0.224, 19.889], [9.613, -0.221, 19.932], [4.296, 4.913, 17.953], [7.895, 6.721, 23.623], [5.455, 3.225, 23.571], [5.499, 1.475, 21.613], [3.061, 3.158, 18.429], [1.501, 8.47, 23.2], [7.106, 1.366, 17.869], [9.596, 1.517, 18.035], [1.5, 4.971, 23.201], [4.087, 6.723, 22.1], [9.586, 8.45, 18.239], [9.607, 3.284, 19.904], [1.5, 1.472, 23.199], [0.205, -0.275, 23.572], [2.032, 6.697, 16.37], [9.338, 3.222, 22.099], [9.337, 6.724, 22.099], [0.204, 6.727, 23.575], [0.25, 1.476, 21.615], [0.522, 4.479, 15.095], [9.223, 9.94, 16.261], [8.337, 6.741, 18.302], [5.749, 5.002, 19.453], [2.973, 8.471, 21.811], [1.847, 1.518, 17.978], [8.273, 3.148, 17.998], [7.896, -0.279, 23.622], [1.666, 3.219, 19.884], [8.339, -0.26, 18.215], [4.358, 3.237, 19.969], [2.645, 6.719, 23.623], [2.972, 1.474, 21.81], [6.889, 6.743, 19.765], [8.222, 8.473, 21.811], [2.992, -0.176, 18.346], [2.646, 3.221, 23.624], [1.605, 6.791, 19.414], [9.336, -0.277, 22.098], [4.34, -0.353, 19.893], [5.78, 1.44, 19.443], [4.317, 1.473, 18.027], [4.085, -0.277, 22.098], [5.454, -0.274, 23.572], [0.251, 4.977, 21.616], [8.222, 1.473, 21.809], [5.454, 6.726, 23.574], [0.539, 8.571, 19.572], [0.251, 8.476, 21.615], [1.469, 9.046, 17.715], [4.179, 8.44, 17.819], [6.751, 4.971, 23.2], [5.501, 8.475, 21.616], [4.349, 6.733, 19.869], [6.828, 3.241, 19.53], [7.896, 3.221, 23.623], [0.44, 1.52, 19.515], [0.023, 8.684, 16.392], [4.76, 8.186, 15.677], [0.622, 7.082, 12.551], [9.173, 4.381, 13.994], [8.189, 3.293, 16.048], [9.75, 6.967, 16.23], [1.231, 2.571, 14.814], [7.114, 5.127, 17.843], [0.565, 5.584, 16.434], [2.96, 9.167, 13.126], [6.347, 6.371, 13.187], [7.101, 8.414, 17.85], [9.723, 5.01, 17.897], [9.162, 1.47, 15.321], [6.767, 4.962, 15.518]]}, "run_times": ["melt and quench of 2 cells with the learned potential PET-MAD, 64 runs (159 atoms): 2,038 to 5,096 s each on 4 vCPUs (AMD EPYC, Intel Xeon).", "r²SCAN relaxation, 122 runs (159 atoms): 91 to 1,051 s each on 16 vCPUs (AMD EPYC, Intel Xeon).", "HSE06 single point, 4 runs (159 atoms): 439 to 852 s each on 16 vCPUs (AMD EPYC, Intel Xeon)."]}